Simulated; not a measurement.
{"formula": "In2TeSe4", "space_group": "I4/m", "property": "point defect", "of": {"defect": "interstitial Te"}, "method": {"name": "r²SCAN+rVV10 supercell at one k-point, searched from several starting structures in PBEsol, corrected for its size, and set against HSE06's band edges", "program": "VASP 6.6.1, with our DFT code for the band edges and the permittivity, and pydefect 0.10.1 for the correction", "known_error": "This sort of defect wasn't checked systematically, but donors' levels deeper than 0.1 eV were 0.4 eV from measured ones on average, and anion vacancies' 0.6 eV; formation energies were 0.5 eV off for Schottky and Frenkel pairs, nearly all in halides, and a like calculation of neutral oxygen vacancies was 0.8 eV off."}, "notes": ["Charges from +4 to −2 were calculated, in a supercell of 56 atoms whose images lie 12.8 Å apart. There, at one mean-value k-point, away from Γ, VASP relaxed 23 defect structures with PBEsol, and then, with r²SCAN+rVV10, the best at each charge that the defect held. A relaxation stops, often at its first step in the second functional, once it is predicted to gain under 4 meV more in the first or 8 meV in the second, and that gain is counted. One that runs out of steps may have up to 50 meV left. The size correction (after Kumagai and Oba) uses a static permittivity of 10 to 23 by axis.", "The remaining notes are on the crystal's structure and ground state.", "The gap in r²SCAN+rVV10 is typically 20 to 30% too narrow, by our tests."], "caution": "Some of these results are doubtful; see the notes after them.", "structure": {"cell": {"a": 7.566, "c": 6.965}, "sites": [["In", "4d", 0, 0.5, 0.25], ["Te", "2a", 0, 0, 0], ["Se", "8h", 0.1891, 0.3236, 0]], "relaxed_in": "r²SCAN+rVV10", "starting_structure": "a calculated one from the Alexandria database"}, "values": {"host_band_gap_eV": 2.05, "stable_charges": null, "transition_levels": [{"charges": "+4/+3", "above_valence_band_eV": 0.48, "below_conduction_band_eV": 1.57}, {"charges": "+3/+2", "above_valence_band_eV": null, "below_conduction_band_eV": null}, {"charges": "+2/0", "above_valence_band_eV": null, "below_conduction_band_eV": null}, {"charges": "0/-2", "above_valence_band_eV": 1.63, "below_conduction_band_eV": 0.42}], "formation_energy_with_fermi_level_at_valence_band_top_eV": {"+4": -1.85, "+3": -1.37, "+2": null, "+1": 1.01, "0": 1.91, "-1": 3.96, "-2": 5.17}, "formation_energy_with_fermi_level_in_mid_gap_eV": null, "growth_for_these_energies": {"favours_the_defect": "most", "chemical_potentials_from_elements_at_0_K_eV": {"Te": -0.01}, "in_equilibrium_with": ["solid Te₂Se from our own calculations", "solid In₂Se₃ (structure by analogy)"]}, "opposite_growth": {"chemical_potentials_from_elements_at_0_K_eV": {"Te": -0.05}, "in_equilibrium_with": ["elemental Se", "solid In₂Se₃ (structure by analogy)"], "adds_to_formation_energy_eV": 0.04}, "unpaired_electrons": {"+4": 0, "+3": 1, "+2": 0, "0": 0, "-2": 0}, "capture_of_a_carrier": {"charge_before": 1, "captures": "electron", "zero_phonon_line_eV": 1.15, "relaxation_energy_eV": 0.95, "mean_phonon_energy_meV": null, "huang_rhys_factor": null, "classical_barrier_to_nonradiative_capture_eV": null, "emission_peak_if_radiative_eV": null, "emission_width_at_300_K_eV": null}}, "ground_state": {"method": "r²SCAN+rVV10", "program": "our DFT code", "energy_above_hull_meV_per_atom": 0, "magnetic_order": "none"}, "notes_on_the_results": {"notes": ["Aligned by the mean electrostatic potential, HSE06's valence-band top lies 0.28 eV below r²SCAN+rVV10's, and its conduction-band bottom 0.16 eV above r²SCAN+rVV10's, whose gap is 1.61 eV with the supercell's settings. These values leave out spin–orbit coupling, which hardly changes the ground state's gap. Unless it is said below, a deep level stays put while those edges move, so its depth changes by that edge's shift.", "The level (0/−2) takes more than one electron at once (negative U), and there the charge −1 lies 0.41 eV higher.", "At a charge of +4, it has 4 Se at 2.79 Å and 2 Te at 3.40 Å. At a charge of +3, with one unpaired electron and 84% of the atoms' spin on three Te, it has 4 Se at 2.79 Å. At a charge of 0, it has 1 Se at 2.53 Å, 1 In at 2.82 Å and 1 Te at 2.83 Å, and one Se atom has moved 1.6 Å away from it. At a charge of −2, it has 1 Te at 2.70 Å, 2 In at 2.93 to 3.02 Å and 1 Se at 3.29 Å, and one Te atom has moved 1.1 Å away from it.", "From its element at 0 K, whatever else that would form, it costs 0.01 eV less.", "At a charge of +1 the defect can capture an electron from the conduction-band bottom, which frees 1.15 eV. The atoms then rearrange, by 45.4 amu^½ Å in mass-weighted distance, and give 0.95 eV to phonons, so the emission peaks at 0.19 eV. Of that relaxation, 0.08 eV is the correction for the cell's size, mostly for the ions' polarisation beyond it. The motion and its forces are only those within the cell. An atom moves by 1.5 Å or more, so that distance is too long if a like site lies nearer. By the forces that set off that motion, the phonons' mean energy is 6 meV, and so the Huang–Rhys factor is 170. That makes the band 0.17 eV wide at half its height in the cold, and 0.52 eV at 300 K. The two states' parabolas cross 0.01 eV up, which is the classical barrier to capture without light. Any error in HSE06's gap passes into these energies. This capture is at the level (+1/0), 0.91 eV above the valence-band top and 1.15 eV below the conduction-band bottom. That isn't among the levels above, since the state at a charge of +1 misses being stable by 0.19 eV where it comes nearest. In that state, with one unpaired electron and 88% of the atoms' spin on three Te, it has 4 Se at 2.76 to 3.09 Å. One pair of parabolas doesn't describe so long a move, so the phonons' energy, the Huang–Rhys factor and the barrier can't be trusted. By these energies so much of what the capture frees goes to phonons that it would hardly give light, so its peak and width are only for information. In our tests in GaN, this method's emission peaks were 0.15 to 0.9 eV too low.", "The search stops at a charge of +4, though the defect has more electrons to lose. So a level may be missing, and the formation energy too high where the Fermi level is low.", "The closed shell at a charge of +2 came out unstable beside a stable open one, from whose structure it wasn't started. So a lower form or spin of it may have been missed, and its energy and levels aren't settled. That charge may be the lowest in mid-gap, so the energy there isn't settled.", "These numbers aren't settled, and are only for information. The charges that came out stable are +4, +3, 0 and −2. With the Fermi level at the valence-band top, the formation energy came out at −0.12 eV at a charge of +2. Counted from the valence-band top, the runs put the level (+3/0) at 1.09 eV. In mid-gap the formation energy came out at 1.71 eV.", "With the Fermi level less than 0.46 eV above the valence-band top its energy is below zero, so it would form until it had pushed the Fermi level back.", "The size correction reaches 1.9 eV, so the energy at a charge of +4 is less sure. Its structure at a charge of +2 isn't described here, and may differ by bonds that are broken or made. Each charge's spin was chosen at a k-point that splits degenerate levels, and in PBEsol unless another came close there, so a higher one may be the true one. Only its likeliest places were calculated, so a lower one may have been missed. Only the nearest neighbours are listed, so longer bonds may be left out."]}, "run_times": {"this_property": ["Our DFT code, r²SCAN single point, 2 runs (7 atoms): 5 s (45 k-points) and 33 s (192 k-points) on 4 vCPUs (Intel Xeon Platinum 8488C).", "Our DFT code, r²SCAN single point with band energies, 5 runs (7 atoms): from 5 s (45 k-points, bands at 43 k-points) to 15 s (45 k-points, bands at 57 k-points) on 4 vCPUs, summing to 53 s.", "Our DFT code, HSE06 single point with band energies (7 atoms, 45 k-points, bands at 7 k-points): 72 s on 16 vCPUs (Intel Xeon).", "Our DFT code, r²SCAN DFPT Γ-point phonons, permittivity and Born charges with their ground state (7 atoms, 72 k-points, 6×6×6 k-mesh for the density and further k-points of its own for the field's response): 3.3 min on 4 vCPUs (Intel Xeon Platinum 8375C).", "pydefect, finite-size charge corrections, 25 runs: 1 to 3 s each on 4 vCPUs (AMD EPYC), summing to 56 s.", "Its runs, timed or not, include those on the perfect crystal, and any on an element, but not those behind its hull of competing phases."]}}